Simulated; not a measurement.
{"formula": "YNi4Pt", "space_group": "F-43m", "property": "Bader charges", "method": {"name": "r²SCAN, with Bader's analysis of the density", "program": "our DFT code", "known_error": "In our tests on over 100 crystals, our DFT code's and VASP's mean charges of an element differed by 0.01 e in the median, and by about 0.3 e at most, in perchlorates, where our DFT code's match a calculation with all the electrons."}, "notes": ["A Bader charge is not an oxidation state: in a salt it's usually smaller, and in an alloy it also counts how the atoms share the space.", "Our own script averages the atoms' charges, and gives any maximum of the density on a bond between two like atoms of a non-metal or metalloid to those atoms.", "Electrons between the atoms, as in an electride, count as an atom's unless the density has a maximum there.", "The values leave out spin–orbit coupling.", "The remaining notes are on the crystal's structure and ground state.", "r²SCAN can give a metal moments that are too large, or that the real one lacks, and can choose the wrong order."], "structure": {"cell": {"a": 6.874}, "sites": [["Y", "4a", 0, 0, 0], ["Ni", "16e", 0.6228, 0.6228, 0.6228], ["Pt", "4c", 0.25, 0.25, 0.25]], "relaxed_in": "r²SCAN", "starting_structure": "a calculated one from the Alexandria database"}, "values": {"mean_charges_e": {"Y": 1.7, "Ni": -0.19, "Pt": -0.93}, "mean_basin_volumes_Å3": {"Y": 12.7, "Ni": 12.1, "Pt": 20.3}}, "ground_state": {"method": "r²SCAN", "program": "our DFT code", "energy_above_hull_meV_per_atom": 99, "magnetic_order": "ferromagnetic"}, "notes_on_the_results": {"notes": ["The remaining notes are on the crystal's structure and ground state.", "The crystal lies 99 meV per atom above another structure of this formula, one built by analogy with a form of LaNi₄Pt, in space group Cmmm."]}, "run_times": {"this_property": ["Our DFT code, r²SCAN single point with Bader charges (6 atoms, 10×10×10 k-mesh, spin-polarised): 53 s on 4 vCPUs (Intel Xeon)."]}}